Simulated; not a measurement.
{"formula": "AgMg2WO6", "space_group": "P1", "property": "refractive index and optical absorption", "method": {"name": "r²SCAN by independent particles, moved to HSE06's gap, without excitons, local fields, phonons or spin–orbit coupling", "program": "dft", "known_error": "We have no test on magnets, and in our tests on 54 other crystals with direct gaps over 1.2 eV, it missed the refractive index measured below the gap by 3% on average."}, "notes": ["The onsets share the error of HSE06's gap. We have no test on such magnets, and in our tests on 44 magnetic insulators of 3d metals HSE06 missed the measured gap by 0.7 eV on average.", "Coordinates of k are in the reciprocal axes of the conventional cell.", "The remaining notes are on the crystal's structure and ground state.", "r²SCAN can choose the wrong magnetic order, or give one to a crystal that really has none."], "caution": "Some of these results are doubtful; see the notes after them.", "values": {"refractive_index_at_long_wavelengths": 2.47, "electronic_permittivity": 6.08, "refractive_index_at_589_nm": 1.77, "refractive_index_at_589_nm_by_polarisation": {"at 41° from c": 1.5, "at 30° from a": 1.78, "at 29° from b": 2.07}, "birefringence_at_long_wavelengths": 0.396, "birefringence_at_589_nm": 0.567, "abbe_number": null, "onset_of_direct_absorption_at_1_per_μm_eV": 1.39, "onset_above_band_gap_eV": 0.02, "onset_of_direct_absorption_at_10_per_μm_eV": 1.77, "direct_absorption_at_589_nm_per_μm": 30, "efficiency_of_an_ideal_solar_cell_0.5_μm_thick_by_direct_absorption_percent": 30.9}, "structure": {"cell": {"a": 5.146, "b": 5.293, "c": 5.548, "alpha": 62.98, "beta": 89.65, "gamma": 61.29}, "sites": [["Ag", "1a", 0, 0, 0], ["Mg", "1a", 0.28, 0.4323, 0.8562], ["Mg", "1a", 0.782, 0.4368, 0.3603], ["W", "1a", 0.4881, 0.0266, 0.4669], ["O", "1a", 0.0888, 0.2411, 0.1747], ["O", "1a", 0.2143, 0.2119, 0.6518], ["O", "1a", 0.4325, 0.4494, 0.1929], ["O", "1a", 0.5269, 0.6122, 0.6206], ["O", "1a", 0.664, 0.9146, 0.1799], ["O", "1a", 0.8561, 0.905, 0.6653]], "relaxed_in": "r²SCAN", "starting_structure": "a calculated one from the Materials Project"}, "ground_state": {"method": "r²SCAN", "program": "dft", "energy_above_hull_meV_per_atom": 96, "magnetic_order": "ferromagnetic"}, "notes_on_the_results": {"notes": ["Every transition is moved up by 1.02 eV, which makes the least direct gap 1.37 eV, as in HSE06. That is also its band gap.", "The transition across r²SCAN's least direct gap, at the zone-boundary point k = (0, 0.5, 0), is weak: its Kane energy 2|p|²/m is 0.05 eV, as a mean over polarisations. No transition at that point up to 3.0 eV higher has a mean Kane energy of 1 eV.", "Some polarisation reaches 1 per μm at 1.37 eV, and at 1.53 eV all of them do, a spread of 0.16 eV. The first polarisation lies at 31° from a and the last at 26° from c, 78° apart.", "Up to 8 eV, the mean ε₂, smoothed by 0.1 eV, has peaks of 6.2 at 2.0 eV, 3.8 at 3.0 eV, 4.4 at 4.7 eV and 4.0 at 6.0 eV.", "Light of 589 nm lies above the direct gap, so the index there is the real part of a complex one, which we haven't tested and which can change fast with the wavelength. The mean index doesn't rise from 656 nm to 486, where it is 3.11 and 2.73, so it has no Abbe number.", "Sunlight (AM1.5G) offers 34.2 mA/cm² above the band gap of 1.37 eV, of which a film 500 nm thick on a mirror, with no reflection at its front, absorbs 31.4. With only the radiative loss of a perfect absorber with that gap, a film's efficiency would be 30.9%. That is as uncertain as the absorption near the edge.", "The shift exceeds the gap that it corrects, so the strength of the absorption near the edge is uncertain. Where that absorption is strong, the index is uncertain too, even at long wavelengths. In a magnet one shift for all transitions is crude, and those within an ion's own shell, which colour many such crystals, are missing. If p, d or f levels of W form a band edge, spin–orbit coupling mixes them, which can brighten a weak or forbidden transition, though not one that parity forbids, and can shrink the spread between polarisations.", "The remaining notes are on the crystal's structure and ground state.", "Learned potentials relaxed some other structures of this formula and put them higher, and DFT didn't calculate them, so one may still be lower.", "Without a U, the gap in r²SCAN of a compound with moments on an open d shell can be several times too narrow."]}, "run_times": {"this_property": ["HSE06 single point with band energies (10 atoms, 4×4×4 k-mesh, bands at 1 k-point, spin-polarised): 23 s on 16 vCPUs (AMD EPYC).", "r²SCAN single point with independent-particle optics (10 atoms, 384 k-points, 192-point k-mesh for the optics, 77 bands, k·p interpolation between the k-points, spin-polarised): 58 s on 16 vCPUs (AMD EPYC).", "r²SCAN single point with independent-particle optics (10 atoms, 384 k-points, 1 k-point for the optics, 17 empty bands, spin-polarised): 49 s on 16 vCPUs (AMD EPYC).", "Together these used 35 vCPU-minutes."]}}